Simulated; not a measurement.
{"material": "amorphous Al₀.₈Hf₀.₂O₁.₆ on Si", "family": "amorphous insulators on silicon, germanium and other cubic channels", "design": {"channel": "Si", "host": "Al", "guest": "Hf", "share": 0.2, "nitrogen": 0}, "what": "one periodic stack of amorphous Al₀.₈Hf₀.₂O₁.₆ and Si(001), with two interfaces", "formula": "Al40Hf10O96Si88", "method": "A stack is periodic, with two abrupt interfaces on Si(001), and has no native oxide, interlayer, hydrogen or fixed charge. The insulator has just enough extra anions to take the electrons of the faces' cut bonds. The insulator was melted and quenched between the faces by the learned potential PET-MAD, with every mass set to 25 u, under restraints that keep the channel whole, its back bonds free of anions, the anions apart and the film unpolarised. Then r²SCAN relaxed it for up to about eight steps at one k-point, with the channel's inner planes held, and lined up the two sides by the potentials at their atoms. The insulator's edges are medians over 6 cells of the glass alone, which PET-MAD quenched and r²SCAN relaxed. They are from PBE0 with 1/ε∞ of exact exchange, in one snapshot of PET-MAD's zero-point and 300 K vibrations. The channel's edges are HSE06's at r²SCAN's lattice, with the valence edge raised as spin–orbit coupling raises r²SCAN's. The code is our DFT code, but for the channel's lattice and spin–orbit shift and the glass's ε∞, which are VASP's.", "check_against_measurements": {"summary": "This method failed its check, against internal photoemission from one group on 12 channels and photoemission from seven groups on silicon. Between channels, a change in the insulator's conduction edge over the channel's valence edge was 0.68 eV off (root mean square), where 0.5 was allowed and predicting no change gives 0.70. A change of insulator was 0.69 eV off for electrons, against 0.64, and 0.87 for holes, against 0.92. Without silica, both were about twice as far off as predicting no change. Against internal photoemission, the conduction edges of insulators other than silica lay 0.5 eV too low on silicon, on average, and 0.5 eV too high on germanium. Barriers for holes were 0.7 eV too high on average, and Al₂O₃'s and HfO₂'s on silicon 0.9 to 2.3 eV too high. Nine of the alloy channels weren't compared, SiGe among them. The channel's gap, which the barrier for electrons subtracts, is unchecked, as are the density, the permittivity and the bonds.", "properties": {}}, "caveats": ["The potential feels no long-range field, and it sets where the ions near the interface end up, and so the interface's dipole. Melting eight pairs again in r²SCAN moved their mean barriers by up to 0.7 eV, and the standard errors leave that out.", "A stack has a gap if r²SCAN gives it over 0.3 eV at its one k-point. The others are averaged in, and the mean is unsound if they are the majority.", "By our own rule, a cell is partly crystallised if its cations' strongest Bragg peak is over half a perfect crystal's. Glassy ones have 0.15 to 0.4 of it, and some lie between.", "The hybrid's gaps of these glasses can miss those of real films by about 2 eV either way. Silica's is 9.9 eV against a measured 8.9 (Afanas'ev and Stesmans, 2000)."], "why_null": "On silicon, melts by this potential put the conduction edges of Al₂O₃, AlN and ZrO₂ 0.9 to 1.7 eV below those from internal photoemission, so such melts' barriers are left null where the cations are mostly Al or mostly Zr.", "against_photoemission": "This very pair wasn't compared. In the check's Al₂O₃ on Si, the insulator's conduction edge over the channel's valence edge is 1.37 eV below the median of 4 series of measurements (whose values span 0.6 eV), and the barrier for holes is 1.87 eV above the median of 6 series of measurements (whose values span 1.0 eV). This design may miss by another amount.", "this_stack": {"electron_barrier_ev": null, "hole_barrier_ev": null, "r2scan_gap_at_one_k_point_ev": 1.026}, "mean_of_all_stacks": {"electron_barrier_ev": null, "hole_barrier_ev": null, "percent_with_a_gap": 100.0}, "partly_crystallised": false, "strongest_bragg_peak_of_the_cations": 0.276, "mean_atom_of_the_channel_faces": {"bonds_to_insulator_anions": 2.0, "bonds_to_insulator_cations": 0.0, "bonds_along_the_face": 0.0, "share_with_under_four_bonds": 0.0}, "largest_force_left_ev_angstrom": 0.132, "quench_ps": 13.8, "structure_from_learned_potential": {"lattice_angstrom": [[10.88, 0.0, 0.0], [0.0, 10.88, 0.0], [0.0, 0.0, 30.88]], "sites_fractional": [["Si", 0.0249, 0.0068, 0.4378], ["Si", 0.2228, 0.2245, 0.4415], ["Si", 0.0146, 0.5262, 0.4407], ["Si", 0.2255, 0.7315, 0.4416], ["Si", 0.522, 0.0211, 0.4413], ["Si", 0.7283, 0.2339, 0.44], ["Si", 0.5292, 0.5208, 0.441], ["Si", 0.7297, 0.7359, 0.441], ["Si", 0.1217, 0.3758, 0.3992], ["Si", 0.373, 0.1246, 0.3983], ["Si", 0.1313, 0.8717, 0.3933], ["Si", 0.3747, 0.6233, 0.4002], ["Si", 0.6276, 0.3773, 0.3955], ["Si", 0.8754, 0.122, 0.3987], ["Si", 0.6225, 0.8752, 0.3971], ["Si", 0.8741, 0.6308, 0.3963], ["Si", 0.9979, 0.2505, 0.3538], ["Si", 0.2546, 0.0007, 0.3517], ["Si", 0.9992, 0.7514, 0.3515], ["Si", 0.2509, 0.4981, 0.3544], ["Si", 0.498, 0.2509, 0.3533], ["Si", 0.7505, 0.9992, 0.3532], ["Si", 0.4963, 0.7492, 0.3537], ["Si", 0.753, 0.5017, 0.3522], ["Si", 0.125, 0.125, 0.3083], ["Si", 0.375, 0.375, 0.3083], ["Si", 0.125, 0.625, 0.3083], ["Si", 0.375, 0.875, 0.3083], ["Si", 0.625, 0.125, 0.3083], ["Si", 0.875, 0.375, 0.3083], ["Si", 0.625, 0.625, 0.3083], ["Si", 0.875, 0.875, 0.3083], ["Si", 0.0, 0.0, 0.2642], ["Si", 0.25, 0.25, 0.2642], ["Si", 0.0, 0.5, 0.2642], ["Si", 0.25, 0.75, 0.2642], ["Si", 0.5, 0.0, 0.2642], ["Si", 0.75, 0.25, 0.2642], ["Si", 0.5, 0.5, 0.2642], ["Si", 0.75, 0.75, 0.2642], ["Si", 0.125, 0.375, 0.2202], ["Si", 0.375, 0.125, 0.2202], ["Si", 0.125, 0.875, 0.2202], ["Si", 0.375, 0.625, 0.2202], ["Si", 0.625, 0.375, 0.2202], ["Si", 0.875, 0.125, 0.2202], ["Si", 0.625, 0.875, 0.2202], ["Si", 0.875, 0.625, 0.2202], ["Si", 0.0, 0.25, 0.1762], ["Si", 0.25, 0.0, 0.1762], ["Si", 0.0, 0.75, 0.1762], ["Si", 0.25, 0.5, 0.1762], ["Si", 0.5, 0.25, 0.1762], ["Si", 0.75, 0.0, 0.1762], ["Si", 0.5, 0.75, 0.1762], ["Si", 0.75, 0.5, 0.1762], ["Si", 0.125, 0.125, 0.1321], ["Si", 0.375, 0.375, 0.1321], ["Si", 0.125, 0.625, 0.1321], ["Si", 0.375, 0.875, 0.1321], ["Si", 0.625, 0.125, 0.1321], ["Si", 0.875, 0.375, 0.1321], ["Si", 0.625, 0.625, 0.1321], ["Si", 0.875, 0.875, 0.1321], ["Si", 0.0019, 0.0009, 0.0872], ["Si", 0.2536, 0.2478, 0.0854], ["Si", 0.002, 0.4956, 0.0879], ["Si", 0.2525, 0.7481, 0.0893], ["Si", 0.5024, 0.9982, 0.0867], ["Si", 0.7526, 0.2485, 0.087], ["Si", 0.5021, 0.4962, 0.086], ["Si", 0.7502, 0.7476, 0.0879], ["Si", 0.1315, 0.3774, 0.0414], ["Si", 0.3773, 0.1194, 0.0402], ["Si", 0.1259, 0.8697, 0.0457], ["Si", 0.378, 0.6277, 0.0439], ["Si", 0.6249, 0.3671, 0.0411], ["Si", 0.8851, 0.1292, 0.0414], ["Si", 0.6283, 0.869, 0.0423], ["Si", 0.869, 0.6158, 0.0453], ["Si", 0.9906, 0.2778, 0.9948], ["Si", 0.2708, 0.9659, 0.0001], ["Si", 0.0094, 0.7276, 0.005], ["Si", 0.2278, 0.5354, 0.9999], ["Si", 0.5277, 0.217, 0.9953], ["Si", 0.7416, 0.013, 0.0019], ["Si", 0.4841, 0.7644, 0.9974], ["Si", 0.7681, 0.4746, 0.9977], ["O", 0.4119, 0.4143, 0.8287], ["O", 0.6119, 0.8645, 0.5949], ["O", 0.7145, 0.3414, 0.7222], ["O", 0.3965, 0.2512, 0.6457], ["O", 0.8435, 0.6807, 0.6419], ["O", 0.8755, 0.2081, 0.5688], ["Al", 0.4453, 0.5405, 0.627], ["Al", 0.4786, 0.2715, 0.5954], ["Al", 0.8696, 0.306, 0.7033], ["O", 0.5375, 0.7086, 0.9528], ["O", 0.895, 0.1479, 0.707], ["O", 0.9677, 0.3655, 0.7434], ["O", 0.696, 0.0738, 0.5481], ["Al", 0.4884, 0.6964, 0.7078], ["O", 0.0724, 0.4646, 0.8047], ["O", 0.7155, 0.5035, 0.9497], ["O", 0.8675, 0.3677, 0.651], ["Al", 0.7963, 0.1034, 0.9121], ["O", 0.4972, 0.2531, 0.9455], ["Al", 0.8332, 0.0511, 0.5796], ["O", 0.8351, 0.0055, 0.806], ["O", 0.4511, 0.1833, 0.8612], ["Al", 0.6414, 0.2152, 0.749], ["O", 0.9505, 0.6972, 0.5429], ["O", 0.6055, 0.4884, 0.7868], ["Al", 0.5851, 0.2299, 0.899], ["O", 0.2717, 0.9023, 0.864], ["O", 0.3871, 0.6204, 0.8793], ["Hf", 0.5619, 0.4875, 0.547], ["O", 0.0642, 0.8625, 0.8139], ["Hf", 0.0059, 0.7566, 0.6056], ["O", 0.2636, 0.6938, 0.8116], ["O", 0.8438, 0.8003, 0.871], ["O", 0.2051, 0.1377, 0.88], ["O", 0.1217, 0.5922, 0.7277], ["O", 0.2513, 0.2481, 0.8016], ["Al", 0.1625, 0.5413, 0.6719], ["O", 0.4461, 0.7034, 0.6518], ["Al", 0.6512, 0.9538, 0.6408], ["O", 0.2057, 0.0091, 0.956], ["Hf", 0.0712, 0.275, 0.7915], ["O", 0.4194, 0.4181, 0.586], ["Al", 0.7491, 0.4165, 0.9041], ["O", 0.9464, 0.4849, 0.4849], ["Al", 0.9986, 0.5422, 0.848], ["O", 0.119, 0.1182, 0.4512], ["Hf", 0.0144, 0.3032, 0.6062], ["O", 0.9144, 0.9243, 0.5635], ["O", 0.3889, 0.6244, 0.7474], ["Hf", 0.793, 0.75, 0.7091], ["Hf", 0.4306, 0.9925, 0.8486], ["Al", 0.3552, 0.9373, 0.7397], ["O", 0.4894, 0.9775, 0.4908], ["O", 0.4979, 0.4641, 0.4888], ["O", 0.3957, 0.868, 0.5661], ["O", 0.8505, 0.5182, 0.8743], ["O", 0.7608, 0.2868, 0.4878], ["Al", 0.1013, 0.256, 0.8953], ["O", 0.6184, 0.3716, 0.8707], ["O", 0.6212, 0.3098, 0.5679], ["Al", 0.2773, 0.3363, 0.6705], ["Al", 0.3182, 0.2797, 0.8529], ["O", 0.1268, 0.3861, 0.6532], ["O", 0.6335, 0.1099, 0.9874], ["Al", 0.783, 0.6608, 0.8471], ["O", 0.8007, 0.9829, 0.9522], ["O", 0.6568, 0.8667, 0.6879], ["Al", 0.5167, 0.7164, 0.8978], ["O", 0.8447, 0.5698, 0.7298], ["O", 0.9905, 0.9264, 0.4796], ["Al", 0.2584, 0.8675, 0.5345], ["Al", 0.9071, 0.8368, 0.5149], ["O", 0.2174, 0.8492, 0.7405], ["Al", 0.1654, 0.7739, 0.8539], ["Al", 0.913, 0.8752, 0.9217], ["Al", 0.7378, 0.2328, 0.539], ["O", 0.2479, 0.2673, 0.7192], ["O", 0.9, 0.9134, 0.7142], ["O", 0.306, 0.0222, 0.7863], ["Al", 0.8791, 0.0399, 0.7509], ["O", 0.2211, 0.0252, 0.5375], ["O", 0.689, 0.2308, 0.8041], ["Al", 0.1472, 0.9605, 0.7798], ["O", 0.609, 0.5005, 0.6293], ["Al", 0.9004, 0.5453, 0.5332], ["Al", 0.4812, 0.7705, 0.5998], ["Al", 0.566, 0.3467, 0.8157], ["Al", 0.266, 0.1796, 0.5359], ["O", 0.111, 0.6431, 0.6352], ["Al", 0.4004, 0.093, 0.6577], ["O", 0.947, 0.464, 0.5804], ["O", 0.3253, 0.4955, 0.6665], ["O", 0.9171, 0.0249, 0.8867], ["O", 0.6305, 0.6275, 0.4539], ["O", 0.8857, 0.3832, 0.9883], ["Hf", 0.1374, 0.0179, 0.6007], ["O", 0.0043, 0.2674, 0.8494], ["O", 0.4193, 0.1611, 0.5587], ["O", 0.0356, 0.2421, 0.9458], ["O", 0.2694, 0.7924, 0.4864], ["O", 0.6134, 0.656, 0.8526], ["O", 0.2822, 0.5051, 0.9528], ["Hf", 0.4471, 0.588, 0.8159], ["O", 0.3776, 0.8668, 0.9853], ["O", 0.4038, 0.072, 0.7141], ["Al", 0.2364, 0.6855, 0.7557], ["O", 0.2736, 0.2625, 0.4889], ["O", 0.492, 0.2576, 0.7651], ["Hf", 0.5218, 0.0031, 0.5524], ["O", 0.5648, 0.9856, 0.8019], ["O", 0.934, 0.7801, 0.9645], ["O", 0.5056, 0.8701, 0.8826], ["O", 0.217, 0.3758, 0.8834], ["O", 0.2766, 0.0152, 0.638], ["O", 0.0443, 0.0834, 0.7702], ["O", 0.1164, 0.6324, 0.9884], ["O", 0.7249, 0.798, 0.7654], ["O", 0.0252, 0.9074, 0.642], ["Al", 0.1793, 0.9886, 0.9023], ["O", 0.7938, 0.0232, 0.6341], ["Hf", 0.7867, 0.5159, 0.6204], ["Al", 0.254, 0.5325, 0.8992], ["O", 0.4784, 0.84, 0.7372], ["O", 0.662, 0.087, 0.878], ["Al", 0.6935, 0.0752, 0.822], ["O", 0.6304, 0.6222, 0.7088], ["O", 0.0136, 0.1314, 0.6339], ["O", 0.0687, 0.8661, 0.8951], ["O", 0.7775, 0.7912, 0.4865], ["O", 0.1226, 0.6184, 0.8764], ["O", 0.1603, 0.221, 0.577], ["Al", 0.6935, 0.5014, 0.7392], ["Al", 0.9821, 0.5305, 0.7604], ["O", 0.7432, 0.5385, 0.5536], ["O", 0.1503, 0.8356, 0.5751], ["O", 0.4759, 0.6303, 0.5745], ["O", 0.6963, 0.0651, 0.7398], ["Al", 0.9299, 0.0226, 0.6677], ["O", 0.1204, 0.6282, 0.4534], ["O", 0.5369, 0.0647, 0.6292], ["Al", 0.93, 0.9186, 0.8425], ["Al", 0.344, 0.1938, 0.7556], ["Al", 0.6232, 0.9161, 0.7498], ["O", 0.6227, 0.13, 0.4492], ["O", 0.9116, 0.6295, 0.8082], ["O", 0.7585, 0.2574, 0.9195]]}, "structure_after_r2scan": {"lattice_angstrom": [[10.88, 0.0, 0.0], [0.0, 10.88, 0.0], [0.0, 0.0, 30.88]], "sites_fractional": [["Si", 0.0229, 0.0105, 0.4375], ["Si", 0.2188, 0.2288, 0.4405], ["Si", 0.0099, 0.5336, 0.4416], ["Si", 0.2235, 0.7341, 0.4414], ["Si", 0.5171, 0.026, 0.4411], ["Si", 0.7232, 0.237, 0.4392], ["Si", 0.5272, 0.5281, 0.44], ["Si", 0.7249, 0.744, 0.4416], ["Si", 0.1161, 0.3803, 0.4001], ["Si", 0.3695, 0.1286, 0.3982], ["Si", 0.1291, 0.8747, 0.3936], ["Si", 0.3724, 0.6274, 0.3998], ["Si", 0.6246, 0.3813, 0.3955], ["Si", 0.8724, 0.1246, 0.3993], ["Si", 0.6174, 0.8793, 0.3972], ["Si", 0.8707, 0.637, 0.3973], ["Si", 0.9973, 0.2509, 0.3539], ["Si", 0.2541, 0.001, 0.3516], ["Si", 0.9992, 0.7521, 0.3515], ["Si", 0.2494, 0.4986, 0.3544], ["Si", 0.498, 0.2517, 0.3529], ["Si", 0.7497, 0.0002, 0.3533], ["Si", 0.496, 0.75, 0.3531], ["Si", 0.7535, 0.5037, 0.3524], ["Si", 0.125, 0.125, 0.3083], ["Si", 0.375, 0.375, 0.3083], ["Si", 0.125, 0.625, 0.3083], ["Si", 0.375, 0.875, 0.3083], ["Si", 0.625, 0.125, 0.3083], ["Si", 0.875, 0.375, 0.3083], ["Si", 0.625, 0.625, 0.3083], ["Si", 0.875, 0.875, 0.3083], ["Si", 0.0, 0.0, 0.2642], ["Si", 0.25, 0.25, 0.2642], ["Si", 0.0, 0.5, 0.2642], ["Si", 0.25, 0.75, 0.2642], ["Si", 0.5, 0.0, 0.2642], ["Si", 0.75, 0.25, 0.2642], ["Si", 0.5, 0.5, 0.2642], ["Si", 0.75, 0.75, 0.2642], ["Si", 0.125, 0.375, 0.2202], ["Si", 0.375, 0.125, 0.2202], ["Si", 0.125, 0.875, 0.2202], ["Si", 0.375, 0.625, 0.2202], ["Si", 0.625, 0.375, 0.2202], ["Si", 0.875, 0.125, 0.2202], ["Si", 0.625, 0.875, 0.2202], ["Si", 0.875, 0.625, 0.2202], ["Si", 0.0, 0.25, 0.1762], ["Si", 0.25, 0.0, 0.1762], ["Si", 0.0, 0.75, 0.1762], ["Si", 0.25, 0.5, 0.1762], ["Si", 0.5, 0.25, 0.1762], ["Si", 0.75, 0.0, 0.1762], ["Si", 0.5, 0.75, 0.1762], ["Si", 0.75, 0.5, 0.1762], ["Si", 0.125, 0.125, 0.1321], ["Si", 0.375, 0.375, 0.1321], ["Si", 0.125, 0.625, 0.1321], ["Si", 0.375, 0.875, 0.1321], ["Si", 0.625, 0.125, 0.1321], ["Si", 0.875, 0.375, 0.1321], ["Si", 0.625, 0.625, 0.1321], ["Si", 0.875, 0.875, 0.1321], ["Si", 0.0022, 0.0004, 0.0876], ["Si", 0.2539, 0.2479, 0.086], ["Si", 0.0022, 0.4942, 0.0882], ["Si", 0.2522, 0.748, 0.0894], ["Si", 0.5036, 0.9976, 0.087], ["Si", 0.7528, 0.2482, 0.0871], ["Si", 0.5021, 0.4962, 0.0862], ["Si", 0.7504, 0.7471, 0.0882], ["Si", 0.1319, 0.3758, 0.0414], ["Si", 0.378, 0.1202, 0.0412], ["Si", 0.1237, 0.8685, 0.0458], ["Si", 0.3778, 0.6276, 0.0437], ["Si", 0.6249, 0.3667, 0.041], ["Si", 0.886, 0.1292, 0.0415], ["Si", 0.6288, 0.868, 0.0422], ["Si", 0.8686, 0.6144, 0.0462], ["Si", 0.9904, 0.2774, 0.9952], ["Si", 0.2698, 0.9677, 0.0027], ["Si", 0.0075, 0.725, 0.0058], ["Si", 0.2264, 0.5352, 0.0008], ["Si", 0.5287, 0.2153, 0.9964], ["Si", 0.742, 0.0133, 0.0029], ["Si", 0.4813, 0.7675, 0.998], ["Si", 0.7696, 0.4736, 0.9988], ["O", 0.4099, 0.4122, 0.8276], ["O", 0.6014, 0.869, 0.5938], ["O", 0.7128, 0.345, 0.7227], ["O", 0.3822, 0.2557, 0.6454], ["O", 0.8326, 0.6837, 0.6431], ["O", 0.8501, 0.2402, 0.5694], ["Al", 0.4335, 0.5508, 0.627], ["Al", 0.4551, 0.2839, 0.5935], ["Al", 0.8664, 0.3114, 0.7031], ["O", 0.533, 0.7136, 0.9526], ["O", 0.8944, 0.1523, 0.7068], ["O", 0.9622, 0.3678, 0.7445], ["O", 0.6814, 0.0886, 0.5531], ["Al", 0.485, 0.7066, 0.7081], ["O", 0.0712, 0.4628, 0.8056], ["O", 0.7146, 0.5046, 0.951], ["O", 0.8602, 0.3774, 0.6515], ["Al", 0.7988, 0.1032, 0.9132], ["O", 0.496, 0.2511, 0.9463], ["Al", 0.827, 0.0808, 0.5845], ["O", 0.826, 0.0075, 0.8056], ["O", 0.4528, 0.1833, 0.8609], ["Al", 0.6387, 0.2182, 0.7482], ["O", 0.9254, 0.7167, 0.546], ["O", 0.6033, 0.4894, 0.7878], ["Al", 0.5852, 0.2288, 0.9003], ["O", 0.2719, 0.8901, 0.8714], ["O", 0.387, 0.6152, 0.8797], ["Hf", 0.5456, 0.4992, 0.5458], ["O", 0.0567, 0.8613, 0.8184], ["Hf", 0.9963, 0.7596, 0.6069], ["O", 0.257, 0.6934, 0.8135], ["O", 0.8402, 0.7981, 0.872], ["O", 0.2086, 0.1278, 0.8809], ["O", 0.1154, 0.5942, 0.7298], ["O", 0.2535, 0.2395, 0.8007], ["Al", 0.1523, 0.5473, 0.6734], ["O", 0.4379, 0.7127, 0.6526], ["Al", 0.6355, 0.9524, 0.6415], ["O", 0.2022, 0.0163, 0.9595], ["Hf", 0.0731, 0.2757, 0.7904], ["O", 0.4002, 0.4312, 0.5861], ["Al", 0.7483, 0.4157, 0.9061], ["O", 0.9401, 0.5008, 0.4869], ["Al", 0.9984, 0.5387, 0.8495], ["O", 0.1164, 0.122, 0.4523], ["Hf", 0.9991, 0.3185, 0.6032], ["O", 0.912, 0.9617, 0.5615], ["O", 0.3866, 0.6339, 0.7487], ["Hf", 0.7862, 0.7528, 0.7102], ["Hf", 0.4181, 0.9915, 0.8493], ["Al", 0.342, 0.9418, 0.7427], ["O", 0.4817, 0.9845, 0.4916], ["O", 0.4869, 0.4735, 0.4879], ["O", 0.3804, 0.8781, 0.5675], ["O", 0.8501, 0.5151, 0.8755], ["O", 0.7512, 0.2949, 0.487], ["Al", 0.1057, 0.2477, 0.8959], ["O", 0.6188, 0.3707, 0.8718], ["O", 0.596, 0.3207, 0.5656], ["Al", 0.2664, 0.3476, 0.6689], ["Al", 0.3207, 0.2781, 0.8519], ["O", 0.1159, 0.3935, 0.6515], ["O", 0.6345, 0.1087, 0.9867], ["Al", 0.782, 0.6571, 0.8489], ["O", 0.8038, 0.9828, 0.9533], ["O", 0.6493, 0.8624, 0.6878], ["Al", 0.5157, 0.7156, 0.8977], ["O", 0.8395, 0.5731, 0.7318], ["O", 0.9901, 0.9294, 0.4797], ["Al", 0.2466, 0.872, 0.5336], ["Al", 0.8948, 0.8586, 0.5161], ["O", 0.206, 0.8489, 0.7417], ["Al", 0.1608, 0.7711, 0.8583], ["Al", 0.9128, 0.8716, 0.9234], ["Al", 0.7156, 0.2448, 0.5375], ["O", 0.2363, 0.2994, 0.7207], ["O", 0.8913, 0.9171, 0.7141], ["O", 0.2974, 0.9974, 0.7941], ["Al", 0.8747, 0.0428, 0.7507], ["O", 0.2068, 0.0294, 0.5357], ["O", 0.6827, 0.2307, 0.8037], ["Al", 0.1376, 0.9548, 0.7827], ["O", 0.5951, 0.5055, 0.6307], ["Al", 0.8845, 0.5624, 0.5335], ["Al", 0.4676, 0.7808, 0.6002], ["Al", 0.5665, 0.3488, 0.817], ["Al", 0.2512, 0.1836, 0.534], ["O", 0.1029, 0.654, 0.6385], ["Al", 0.3715, 0.0954, 0.6576], ["O", 0.9382, 0.4847, 0.5813], ["O", 0.3147, 0.5053, 0.6662], ["O", 0.9166, 0.0218, 0.8866], ["O", 0.6294, 0.632, 0.456], ["O", 0.8878, 0.3845, 0.9871], ["Hf", 0.1086, 0.0248, 0.5946], ["O", 0.0128, 0.261, 0.8486], ["O", 0.4015, 0.1643, 0.5603], ["O", 0.0348, 0.2401, 0.9457], ["O", 0.2685, 0.7937, 0.4868], ["O", 0.6135, 0.6509, 0.8537], ["O", 0.2816, 0.5021, 0.9537], ["Hf", 0.4447, 0.5886, 0.8166], ["O", 0.3753, 0.8701, 0.9854], ["O", 0.3628, 0.0827, 0.716], ["Al", 0.2311, 0.6877, 0.7575], ["O", 0.2703, 0.2682, 0.4881], ["O", 0.4904, 0.2649, 0.7618], ["Hf", 0.5105, 0.0098, 0.5526], ["O", 0.556, 0.993, 0.8016], ["O", 0.9255, 0.7742, 0.9661], ["O", 0.5067, 0.8651, 0.8774], ["O", 0.2203, 0.3697, 0.8837], ["O", 0.2394, 0.0381, 0.6362], ["O", 0.0397, 0.0811, 0.771], ["O", 0.115, 0.6312, 0.9882], ["O", 0.7162, 0.8025, 0.766], ["O", 0.0069, 0.9137, 0.6408], ["Al", 0.1782, 0.9821, 0.9065], ["O", 0.7732, 0.0303, 0.6361], ["Hf", 0.7723, 0.5218, 0.6206], ["Al", 0.2546, 0.5271, 0.9004], ["O", 0.4701, 0.8534, 0.7357], ["O", 0.6637, 0.0877, 0.8792], ["Al", 0.6846, 0.0766, 0.8231], ["O", 0.6234, 0.6253, 0.7104], ["O", 0.976, 0.136, 0.626], ["O", 0.0691, 0.8588, 0.901], ["O", 0.768, 0.8074, 0.4868], ["O", 0.1216, 0.6127, 0.8784], ["O", 0.1385, 0.2287, 0.5731], ["Al", 0.6887, 0.5043, 0.7397], ["Al", 0.9776, 0.5316, 0.7621], ["O", 0.7282, 0.5448, 0.5545], ["O", 0.1348, 0.8394, 0.5736], ["O", 0.4625, 0.6407, 0.5753], ["O", 0.6906, 0.0681, 0.7384], ["Al", 0.9132, 0.0267, 0.6669], ["O", 0.1193, 0.6312, 0.4546], ["O", 0.5095, 0.0499, 0.6353], ["Al", 0.9173, 0.9187, 0.8424], ["Al", 0.3403, 0.2195, 0.7514], ["Al", 0.616, 0.9218, 0.7506], ["O", 0.6206, 0.1312, 0.4513], ["O", 0.9109, 0.6269, 0.8099], ["O", 0.7604, 0.257, 0.9204]]}, "definitions": "The barrier for holes is the channel's valence edge less the insulator's, and that for electrons is the insulator's conduction edge less the channel's. By our own rule, the glass's valence edge passes over one filled level for every 20 anions, which in oxides usually puts it 0.2 to 0.7 eV under the highest, and with nitrogen can put it further. Its conduction edge passes over up to as many empty levels that are spread over fewer than ten atoms.", "run_times": ["r²SCAN and HSE06 on the channel's crystal in our DFT code (8 atoms): 26 s on 16 vCPUs (Intel Xeon).", "melt, quench and vibrations of the glass with PET-MAD, 6 runs (117 atoms): 940 to 1,363 s each on 4 vCPUs (Intel Xeon).", "r²SCAN relaxation of the glass in our DFT code, 6 runs (117 atoms): 84 to 136 s each on 16 vCPUs (AMD EPYC).", "levels of the glass in our DFT code, once with HSE06 and twice with dielectric-dependent PBE0, 6 runs (117 atoms): 218 to 411 s each on 16 vCPUs (AMD EPYC).", "melt and quench of the insulator on the channel with PET-MAD, 10 runs (234 atoms): 643 to 3,903 s each on 16 vCPUs (AMD EPYC, Intel Xeon).", "r²SCAN relaxation of the stack in our DFT code, 10 runs (234 atoms): 98 to 256 s each on 16 vCPUs (AMD EPYC, Intel Xeon)."]}